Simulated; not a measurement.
{"material": "ZrO2 with Si on 6.25% of the cation sites, as a (111) film at 0% biaxial strain", "series": ["Fluorite oxides with 2 Si on cation sites, in a cell of 32 formula units, as a (111) film at 0% strain: the host changes", "ZrO2 with 2 X on cation sites, in a cell of 32 formula units, as a (111) film at 0% strain: the element X changes", "ZrO2 with n Si on cation sites, in a cell of 32 formula units, as a (111) film at 0% strain: the number n changes", "ZrO2 with 2 Si on cation sites, in a cell of 32 formula units, as a (111) film: the strain changes"], "method": "Plane-wave PAW DFT in our DFT code, with static nuclei, in a neutral periodic cell of 32 formula units, Zr30Si2O64. Structures were searched with the learned potential PET-MAD, which also proposed the steps, and relaxed on r²SCAN+rVV10's forces at the k-point (¼, ¼, ¼). Values in r²SCAN, PBEsol and LDA are each relaxed again in that functional, on its own lattice, and HSE06's are single points on the r²SCAN+rVV10 structures. Energies, gaps and charges are taken on four k-points that include Γ, after a search for lower electronic states, which also tries spin in the main method, and in the others if the gap is narrow. A gap is between the last filled and the first empty level there, a defect's included. The smooth cutoff is centred at 570 eV, or 510 eV in HSE06. The film is a bulk cell with no surfaces, whose plane is held at this strain from the same composition's stress-free polar phase (positive is tensile). It can stretch and shear out of that plane. The polar phase's long axis is a, its polar and spacer layers alternate along b, and its polar axis is c. Space groups are those of the pure oxides. Each phase was tested for a plateau by relaxing its atoms further, towards 0.001 eV/Å, and then its cell if they moved, and any fall of over 0.5 meV per formula unit was kept. The cations are in one fixed quasi-random arrangement. Coordinations are Hoppe's effective ones, with their weighted bond lengths. The search for the tetragonal phase leans against forms in which Hf and Zr lose their eighth bond, and of two searches for a sevenfold phase, one that keeps it whole is preferred to one that half collapses. Each rival phase is clamped to the same plane, in the lowest of the orientations that fit it best. The polar phase has the film's named orientation, and is listed again in its own lowest one, which is the fair match for its rivals. Lattices are in the first one's axes. The orientations that are tried follow the pure phase's shape and symmetry, so with dopants or vacancies an untried one can lie lower. The other methods keep the main one's orientations, which needn't be their lowest, as the functionals differ in how far they favour a denser one. A phase that wasn't found may last in an orientation that fits less well. Two cells' levels are lined up by the mean electrostatic potential at their O atoms. There is no vibrational, surface or interface energy.", "known_errors": ["The checks against measurements give mean differences, for r²SCAN+rVV10 unless another method is named. Our marks were set beforehand. A value's is in brackets, and changes between compositions or stresses have to be within 50% of their size, with 80% going the right way.", "The polar phase's lattice constants, against measured ones of HfO2 with Ce, Y or Zr and of ZrO2: 0.6% off on 16 values (mark 1%). This met our marks.", "The HSE06 gap, against a film of Hf0.5Zr0.5O2: 6% too high on 1 value (mark 10%). This met our marks.", "The tetragonal phase's energy over the monoclinic's at 0 K, against the heats of that change in hot HfO2 and ZrO2: 28% too high on 2 values (mark 30%); the change is 98% off. This missed our marks.", "Whether the dopants with which one lab found a high remanent polarisation (Y, La, Sr, Ba, Nd, Sm and Er) favour polar over monoclinic HfO2, at 6.25%, more than those with a low one (Al, Ga, In, Mg, Co and Ni): 42 of 42 pairs go the right way. This met our marks. The order within either group wasn't tested.", "Which way HfO2's phases move with more Y, Sr, Ba, Mg or Ce, against experiment: 5 of 6 go the right way. This met our marks. The wrong one is Mg's.", "Other dopants weren't checked, nor the effects of vacancies or strain.", "VASP's r²SCAN+rVV10 differs by 6% on 23 energies (of 36 meV per formula unit on average).", "In undoped crystals, on 33 energies (of 47 meV per formula unit on average), the differences from the RPA are 6% for r²SCAN+rVV10, 33% for r²SCAN, 13% for PBEsol, 35% for LDA and 50% for HSE06.", "A doped cell's stress-free phases are searched twice, the second time harder. So a lower form may remain.", "Another quasi-random arrangement of the dopants changed 84 energies between phases by 24% on average, and 28 meV per formula unit at most."], "doubts": ["Some of these results are doubtful; see the notes after them."], "energy_over_the_polar_phase_meV_per_formula_unit": {"monoclinic (P2₁/c)": {"r²SCAN+rVV10": 33.0, "r²SCAN": 16.6, "PBEsol": 15.8, "methods_agree_on_the_sign": "yes among these, but there is no value in LDA"}, "antipolar orthorhombic (Pbca)": {"r²SCAN+rVV10": 26.8, "r²SCAN": 36.1, "PBEsol": 25.5, "LDA": 17.3, "HSE06": 40.7, "methods_agree_on_the_sign": "yes"}, "tetragonal (P4₂/nmc)": {"methods_agree_on_the_sign": "yes"}, "best-oriented polar": {"r²SCAN+rVV10": 0.0, "r²SCAN": 0.0, "PBEsol": 0.0, "LDA": 0.0, "HSE06": 0.0, "methods_agree_on_the_sign": "too close to tell"}}, "lowest_of_these": {"r²SCAN+rVV10": "tetragonal", "r²SCAN": "tetragonal", "PBEsol": "tetragonal", "LDA": "tetragonal", "HSE06": "tetragonal"}, "changes": {"from": "ZrO2 with Si on 6.25% of the cation sites, stress-free", "the monoclinic (P2₁/c) phase's energy over that of the polar phase in the film's named orientation, in meV per formula unit": {"r²SCAN+rVV10": 60.8, "r²SCAN": 60.0, "PBEsol": 57.3, "HSE06": 62.6, "methods_agree_on_the_sign": "yes among these, but there is no value in LDA"}, "the antipolar orthorhombic (Pbca) phase's energy over that of the polar phase in the film's named orientation, in meV per formula unit": {"r²SCAN+rVV10": 4.2, "r²SCAN": 3.7, "PBEsol": 4.2, "LDA": 3.6, "HSE06": 3.6, "methods_agree_on_the_sign": "yes"}, "the tetragonal (P4₂/nmc) phase's energy over that of the polar phase in the film's named orientation, in meV per formula unit": {"PBEsol": 6.0, "methods_agree_on_the_sign": "yes"}, "the polar phase's gap, in eV": {"r²SCAN+rVV10": -0.01, "r²SCAN": -0.02, "PBEsol": -0.01, "LDA": -0.01, "HSE06": -0.01, "methods_agree_on_the_sign": "too close to tell"}, "the polar phase's last filled and first empty levels, in eV": {"HSE06": [0.01, 0.0]}}, "phases": {"polar orthorhombic (Pca2₁)": {"search": "PET-MAD relaxed 17 starts, of which 17 kept this phase, and r²SCAN+rVV10 refined 1.", "r²SCAN+rVV10": {"a_b_c_A": [5.29, 5.052, 5.056], "angles_deg": [90.0, 90.2, 90.1], "volume_per_cation_site_A3": 33.78, "by_element": {"Si": {"coordination": 4.8, "bond_A": 1.734, "bader_charge_e": 3.3}, "Zr": {"coordination": 6.4, "bond_A": 2.131, "bader_charge_e": 2.69}, "O": {"coordination": 3.0, "bond_A": 2.083, "bader_charge_e": -1.36}}, "mean_anion_shifts_from_fluorite_A": {"tetragonal_along_a": 0.386, "polar_along_c": 0.218, "antipolar_along_c": 0.231}, "mean_stress_in_the_plane_GPa": -0.9, "rms_shift_from_the_pure_phase_A": 0.23}, "r²SCAN": {"a_b_c_A": [5.31, 5.064, 5.07], "angles_deg": [90.0, 90.2, 90.2]}, "PBEsol": {"a_b_c_A": [5.277, 5.04, 5.043], "angles_deg": [90.0, 90.2, 90.1]}, "LDA": {"a_b_c_A": [5.225, 5.004, 5.004], "angles_deg": [90.1, 90.2, 90.1]}, "gap_eV": {"r²SCAN+rVV10": 4.28, "r²SCAN": 4.31, "PBEsol": 3.77, "LDA": 3.76, "HSE06": 5.42}}, "monoclinic (P2₁/c)": {"search": "PET-MAD relaxed 18 starts, of which 17 kept this phase, and r²SCAN+rVV10 refined 2.", "r²SCAN+rVV10": {"a_b_c_A": [5.056, 5.22, 5.42], "angles_deg": [84.4, 88.8, 90.9], "volume_per_cation_site_A3": 35.58, "by_element": {"Si": {"coordination": 4.0, "bond_A": 1.666, "bader_charge_e": 3.29}, "Zr": {"coordination": 6.1, "bond_A": 2.125, "bader_charge_e": 2.69}, "O": {"coordination": 2.9, "bond_A": 2.072, "bader_charge_e": -1.36}}, "mean_stress_in_the_plane_GPa": 3.5}, "r²SCAN": {"a_b_c_A": [5.068, 5.238, 5.445], "angles_deg": [84.2, 88.8, 90.9]}, "PBEsol": {"a_b_c_A": [5.051, 5.174], "angles_deg": [84.8, 88.7, 91.2]}, "gap_eV": {"r²SCAN+rVV10": 4.61, "r²SCAN": 4.58, "PBEsol": 4.0, "HSE06": 5.73}, "last_filled_and_first_empty_levels'_shifts_from_the_polar_phase_eV": {"HSE06": [-0.19, 0.13]}}, "antipolar orthorhombic (Pbca)": {"search": "PET-MAD relaxed 28 starts, of which 28 kept this phase, and r²SCAN+rVV10 refined 4.", "r²SCAN+rVV10": {"a_b_c_A": [5.233, 5.04, 5.076], "angles_deg": [89.9, 90.7, 90.9], "volume_per_cation_site_A3": 33.47, "by_element": {"Si": {"coordination": 4.3, "bond_A": 1.724, "bader_charge_e": 3.27}, "Zr": {"coordination": 6.7, "bond_A": 2.148, "bader_charge_e": 2.69}, "O": {"coordination": 3.1, "bond_A": 2.093, "bader_charge_e": -1.36}}, "mean_stress_in_the_plane_GPa": 1.5}, "r²SCAN": {"a_b_c_A": [5.246, 5.054, 5.091], "angles_deg": [89.9, 90.7, 91.0]}, "PBEsol": {"a_b_c_A": [5.229, 5.025, 5.059], "angles_deg": [90.0, 90.6, 90.8]}, "LDA": {"a_b_c_A": [5.187, 4.989, 5.017], "angles_deg": [90.1, 90.5, 90.7]}, "gap_eV": {"r²SCAN+rVV10": 3.98, "r²SCAN": 3.98, "PBEsol": 3.44, "LDA": 3.45}, "last_filled_and_first_empty_levels'_shifts_from_the_polar_phase_eV": {"HSE06": [0.05, -0.27]}}, "tetragonal (P4₂/nmc)": {"search": "PET-MAD relaxed 19 starts, of which 19 kept this phase, and r²SCAN+rVV10 refined 4.", "r²SCAN+rVV10": {"a_b_c_A": [5.245, 5.07, 5.065], "angles_deg": [89.7, 90.6, 90.5], "volume_per_cation_site_A3": 33.67, "by_element": {"Si": {"coordination": 4.0, "bond_A": 1.678, "bader_charge_e": 3.3}, "Zr": {"coordination": 6.3, "bond_A": 2.136, "bader_charge_e": 2.69}, "O": {"coordination": 2.9, "bond_A": 2.077, "bader_charge_e": -1.37}}, "mean_stress_in_the_plane_GPa": 1.6, "rms_shift_from_the_pure_phase_A": 0.23, "share_of_Hf_and_Zr_with_eight_bonds_of_those_that_vacancies_allow": 0.87}, "r²SCAN": {"a_b_c_A": [5.268, 5.084, 5.075], "angles_deg": [89.7, 90.7, 90.4]}, "PBEsol": {"a_b_c_A": [5.226, 5.061, 5.054], "angles_deg": [89.7, 90.7, 90.5]}, "LDA": {"a_b_c_A": [5.122, 5.013, 5.035], "angles_deg": [89.6, 91.1, 91.2]}, "gap_eV": {"r²SCAN+rVV10": 4.6, "r²SCAN": 4.6, "PBEsol": 4.08, "LDA": 4.08, "HSE06": 5.77}, "last_filled_and_first_empty_levels'_shifts_from_the_polar_phase_eV": {"HSE06": [-0.15, 0.2]}}, "best-oriented polar": {"search": "PET-MAD relaxed 18 starts, of which 18 kept this phase, and r²SCAN+rVV10 refined 2.", "r²SCAN+rVV10": {"a_b_c_A": [5.29, 5.052, 5.056], "angles_deg": [90.0, 90.2, 90.1], "volume_per_cation_site_A3": 33.78, "by_element": {"Si": {"coordination": 4.8, "bond_A": 1.734, "bader_charge_e": 3.3}, "Zr": {"coordination": 6.4, "bond_A": 2.131, "bader_charge_e": 2.69}, "O": {"coordination": 3.0, "bond_A": 2.083, "bader_charge_e": -1.36}}, "mean_stress_in_the_plane_GPa": -0.9}, "r²SCAN": {"a_b_c_A": [5.31, 5.064, 5.07], "angles_deg": [90.0, 90.2, 90.2]}, "PBEsol": {"a_b_c_A": [5.277, 5.04, 5.043], "angles_deg": [90.0, 90.2, 90.1]}, "LDA": {"a_b_c_A": [5.225, 5.004, 5.004], "angles_deg": [90.1, 90.2, 90.1]}, "gap_eV": {"r²SCAN+rVV10": 4.28, "r²SCAN": 4.31, "PBEsol": 3.77, "LDA": 3.76, "HSE06": 5.42}, "last_filled_and_first_empty_levels'_shifts_from_the_polar_phase_eV": {"HSE06": [0.0, 0.0]}}, "non-polar orthorhombic (Pbcn)": {"not_found": "It wasn't found without stress, so it wasn't tried as a film."}}, "r²SCAN+rVV10_structure_of_the_polar_phase": {"cell_A": [[10.581, 0.006, -0.008], [-0.031, 10.103, -0.008], [-0.031, 0.006, 10.113]], "fractional_positions": {"Si": "0.0515 0.9568 0.9756; 0.2158 0.4950 0.2629", "Zr": "0.0114 0.0130 0.5066; 0.9840 0.2363 0.2443; 0.9823 0.2391 0.7644; 0.0220 0.5083 0.0113; 0.0074 0.5043 0.4955; 0.9893 0.7669 0.2634; 0.9854 0.7398 0.7450; 0.2360 0.0144 0.2441; 0.2395 0.0004 0.7490; 0.2663 0.2603 0.0170; 0.2599 0.2434 0.5028; 0.2277 0.5068 0.7415; 0.2768 0.7273 0.0001; 0.2574 0.7321 0.4793; 0.5025 0.0078 0.0016; 0.5110 0.0093 0.4974; 0.4868 0.2550 0.2537; 0.4796 0.2451 0.7530; 0.5260 0.5118 0.9946; 0.5134 0.5034 0.4983; 0.4904 0.7488 0.2487; 0.4800 0.7395 0.7385; 0.7344 0.0180 0.2428; 0.7284 0.0082 0.7535; 0.7620 0.2450 0.0041; 0.7645 0.2417 0.5034; 0.7423 0.5102 0.2539; 0.7374 0.5122 0.7493; 0.7726 0.7518 0.0028; 0.7560 0.7480 0.5016", "O": "0.1446 0.1587 0.1385; 0.1118 0.1394 0.3840; 0.1379 0.1417 0.6385; 0.0757 0.0962 0.8931; 0.0791 0.4106 0.1889; 0.1861 0.4087 0.4131; 0.0683 0.4006 0.6637; 0.1733 0.3923 0.9088; 0.1841 0.6051 0.1285; 0.1069 0.6248 0.3594; 0.1301 0.6430 0.6172; 0.1141 0.6383 0.8777; 0.0692 0.9151 0.1338; 0.1550 0.8833 0.3845; 0.0721 0.9019 0.6664; 0.1804 0.8867 0.9148; 0.3883 0.1247 0.1316; 0.3573 0.1052 0.3798; 0.3853 0.1060 0.6300; 0.3409 0.1183 0.8828; 0.3165 0.3781 0.1881; 0.4319 0.3355 0.4350; 0.3177 0.3453 0.6744; 0.4332 0.3462 0.9333; 0.4243 0.6402 0.1009; 0.3408 0.5967 0.3428; 0.3788 0.6062 0.6072; 0.3657 0.6012 0.8624; 0.3247 0.8605 0.1559; 0.4177 0.8417 0.4170; 0.3149 0.8421 0.6561; 0.4241 0.8531 0.9014; 0.6304 0.1511 0.1250; 0.6112 0.1449 0.3745; 0.6328 0.1431 0.6253; 0.5931 0.1351 0.8751; 0.5746 0.4125 0.1756; 0.6805 0.4064 0.4247; 0.5673 0.4092 0.6773; 0.6853 0.4104 0.9204; 0.6611 0.6415 0.1246; 0.6059 0.6410 0.3747; 0.6323 0.6401 0.6223; 0.6156 0.6512 0.8713; 0.5710 0.9105 0.1701; 0.6717 0.9065 0.4187; 0.5683 0.9020 0.6654; 0.6800 0.9123 0.9312; 0.8771 0.1153 0.1247; 0.8625 0.1082 0.3762; 0.8860 0.1081 0.6262; 0.8343 0.1358 0.8600; 0.8318 0.3594 0.1678; 0.9271 0.3438 0.4183; 0.8218 0.3473 0.6728; 0.9349 0.3488 0.9299; 0.9163 0.6309 0.1274; 0.8597 0.6188 0.3768; 0.8838 0.6077 0.6245; 0.8659 0.6169 0.8776; 0.8225 0.8503 0.1824; 0.9218 0.8495 0.4333; 0.8166 0.8418 0.6798; 0.9366 0.8653 0.9182"}}, "notes_on_the_results": {"doubts": ["The cell that is listed as the monoclinic phase is strongly distorted, and lies 36% of the way to the tetragonal phase.", "In LDA, the monoclinic phase relaxed to a structure nearer to the tetragonal phase. It ended 0.33 Å rms from the pure tetragonal phase, with 4 atoms over 0.7 Å from its sites, and 11% of the way to the antipolar phase."]}, "run_times": ["one phase's search with PET-MAD, and its r²SCAN+rVV10 relaxations in our DFT code, 10 runs (96 atoms): 186 to 573 s each on 4 vCPUs (AMD EPYC).", "tighter r²SCAN+rVV10 relaxations of the phases in our DFT code, 6 runs (96 atoms): 40 to 234 s each on 8 vCPUs (AMD EPYC, Intel Xeon).", "one phase's r²SCAN+rVV10 relaxations in our DFT code as a clamped film, with starts and steps from PET-MAD, 5 runs (96 atoms): 173 to 580 s each on 8 vCPUs (AMD EPYC, Intel Xeon).", "r²SCAN+rVV10 single points in our DFT code, with a search for lower electronic states and Bader charges (96 atoms): 2,025 s on 8 vCPUs (Intel Xeon).", "the phases, bands and saddle relaxed again in r²SCAN, in our DFT code, with steps from PET-MAD (96 atoms): 2,053 s on 8 vCPUs (Intel Xeon).", "tighter r²SCAN relaxations of the phases in our DFT code (96 atoms): 378 s on 8 vCPUs (Intel Xeon).", "r²SCAN single points in our DFT code, with a search for lower electronic states (96 atoms): 1,913 s on 8 vCPUs (Intel Xeon).", "the phases, bands and saddle relaxed again in PBEsol, in our DFT code, with steps from PET-MAD (96 atoms): 1,481 s on 8 vCPUs (Intel Xeon).", "tighter PBEsol relaxations of the phases in our DFT code (96 atoms): 294 s on 8 vCPUs (AMD EPYC).", "PBEsol single points in our DFT code, with a search for lower electronic states (96 atoms): 175 s on 8 vCPUs (Intel Xeon).", "the phases, bands and saddle relaxed again in LDA, in our DFT code, with steps from PET-MAD (96 atoms): 1,408 s on 8 vCPUs (Intel Xeon).", "tighter LDA relaxations of the phases in our DFT code (96 atoms): 176 s on 8 vCPUs (AMD EPYC).", "LDA single points in our DFT code, with a search for lower electronic states (96 atoms): 303 s on 8 vCPUs (Intel Xeon).", "HSE06 single points in our DFT code, with a search for lower electronic states (96 atoms): 3,824 s on 16 vCPUs (Intel Xeon)."]}